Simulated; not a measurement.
{"material": "V₃Ge on Ga₂AsSb(001)", "family": "metallic compounds on III–V and II–VI semiconductors", "design": {"semiconductor": "Ga2AsSb", "face": "(001)", "contact": "V3Ge"}, "name": "V₃Ge on Ga₂AsSb(001)", "semiconductor": "Ga2AsSb", "semiconductor_face": "(001)", "contact": "V3Ge", "contact_structure": "relaxed from COD 1538974", "contact_space_group": "Pm-3n", "spin": "none, so any magnetic order is left out", "terminating_element": null, "segregated_element": null, "method": "Periodic cells of alternating semiconductor and contact, each with two interfaces and its own orientation of the contact, which takes the strain. The learned potential PET-MAD chose each cell's endings and arrangement. Our DFT code then relaxed all but the semiconductor's middle in r²SCAN (PAW, 480 eV). A barrier joins r²SCAN's Fermi level to the bulk's HSE06 band edges through the electrostatic potential in that middle, with spin–orbit coupling in the valence edge. It and the interface energy are means of the cell's two interfaces. The interface energy is against the bulk semiconductor and the strained contact, whose strain energy is the learned potential's, at the chemical potentials given, which are in the middle of any range that is left free, and against the pure element for any added atoms. That with no reservoir has each cell at the potentials that favour it least, of those that the two crystals allow with the difference between the two mixed elements held as given. A relaxation has settled once its forces are under 0.12 eV/Å and the next step promises under 0.03 eV, or once they are under 0.35 eV/Å and two steps have gained under 0.03 eV.", "check_against_measurements": {"summary": "This method failed its comparison with measurements on such contacts. Against 47 published barriers of cleanly laid contacts on III–V crystals, nearly all pure metals and two on an antimony-covered face, it was 0.30 eV off (root mean square), and 0.19 eV too low on average. The difference between two contacts on one crystal was 0.22 eV off, which is worse than the 0.17 eV of predicting none, though the difference between two semiconductors under one metal did beat that. These compounds, the ordered alloys and interface energies are unchecked. So these values are this method's, and aren't known to be a real contact's.", "properties": {}}, "notes": ["with one cell, the barrier is that of the arrangement found, and another search could give a different one", "arsenic's chemical potential is against its layers as r²SCAN relaxed them, which lie much further apart than in grey arsenic", "every interface is clean and at 0 K; the search lets the outer 3 to 4 Å of each crystal mix, which for a reactive metal can take up most or all of the contact, as that may be only 11 Å thick", "the search is short and can miss the lowest arrangement, and the barriers have no image lowering or band bending", "the k-mesh is shifted to leave out the zone's centre, so states at a band's very edge aren't sampled; a negative barrier means that the Fermi level lies in the band, and its size is rough", "VASP supplied the band edges' small steps from the k-mesh to the true extrema, and the spin–orbit shift", "the two mixed elements' chemical potentials differ as the energies of formation of GaAs and GaSb do, or as nearly as the contact allows", "Ga₂AsSb is an ordered crystal, which stands for the alloy with equal parts", "a parent compound's calculated gap is 0.2 to 0.4 eV too narrow, so this crystal's is probably narrower than the real alloy's"], "caution": "Some of these results are doubtful; see the notes after them.", "electron_barrier_eV": 0.26, "hole_barrier_eV": 0.16, "hse06_band_gap_eV": 0.41, "interface_energy_J_per_m2": 1.26, "interface_energy_with_no_reservoir_J_per_m2": 1.5, "values_are": "means over the cells", "cells_without_a_result": 0, "barrier_standard_error_eV": 0.14, "barrier_standard_error_is": "from the 0.14 eV by which such a contact's cells usually scatter", "chemical_potentials_against_the_elements_eV": {"Ga": -0.2, "As": -0.63, "Sb": -0.2, "V": -0.26, "Ge": -0.77}, "cells": [{"contact_face": "(100)", "contact_strains_percent": [-1.4, -1.4], "area_angstrom2": 87.2, "formula": "As24Ga40Ge20Sb20V67", "electron_barrier_eV": 0.26, "hole_barrier_eV": 0.16, "interface_energy_J_per_m2": 1.26, "depth_of_the_deepest_atom_whose_bonding_differs_from_the_bulks_angstrom": 4.3, "k_mesh": [4, 4, 1], "largest_force_eV_per_angstrom": 0.062, "relaxation_settled": true, "thickest_mixed_layer_angstrom": 0.5, "contact_atoms": 87, "contact_atoms_over_3.6_angstrom_from_the_semiconductors": 53, "structure_from_the_learned_potential": {"lattice_angstrom": [[4.176, 8.351, 0.0], [-8.351, 4.176, 0.0], [0.896, 0.745, 37.233]], "species": ["V", "V", "V", "V", "Ge", "V", "V", "V", "Ge", "V", "V", "V", "Ge", "Ge", "V", "V", "V", "V", "V", "V", "As", "As", "As", "As", "As", "Ga", "Ga", "V", "Ga", "V", "Ga", "Ga", "Sb", "Sb", "Sb", "Sb", "Sb", "Ga", "Ga", "Ga", "Ga", "Ga", "As", "As", "As", "As", "As", "Ga", "Ga", "Ga", "Ga", "Ga", "Sb", "Sb", "Sb", "Sb", "Sb", "Ga", "Ga", "Ga", "Ga", "Ga", "As", "As", "As", "As", "As", "Ga", "Ga", "Ga", "Ga", "Ga", "Sb", "Sb", "Sb", "Sb", "Sb", "Ga", "Ga", "Ga", "Ga", "Ga", "As", "As", "As", "As", "As", "Ga", "Ga", "Ga", "Ga", "Ga", "Sb", "Sb", "Sb", "Sb", "Sb", "Ga", "Ga", "Ga", "Ga", "As", "As", "Ga", "As", "V", "As", "V", "V", "V", "V", "Ge", "V", "V", "Ge", "V", "V", "V", "V", "V", "Ge", "Ge", "V", "V", "V", "V", "V", "V", "V", "V", "V", "V", "V", "V", "V", "Ge", "Ge", "Ge", "Ge", "V", "V", "V", "V", "V", "V", "V", "V", "Ge", "Ge", "Ge", "Ge", "V", "V", "V", "V", "V", "V", "V", "V", "V", "V", "V", "V", "V", "V", "V", "V", "Ge", "Ge", "Ge", "Ge"], "cartesian_positions_angstrom": [[-1.829, 3.621, -16.574], [-6.041, 5.734, -16.576], [0.27, 7.79, -16.515], [-3.925, 9.895, -16.494], [-3.984, 4.576, -15.624], [-6.016, 8.382, -15.52], [-1.783, 1.058, -15.52], [0.273, 5.246, -15.5], [-1.84, 8.81, -15.528], [-3.934, 2.016, -15.468], [-8.057, 4.207, -15.447], [-6.041, 3.064, -15.436], [0.259, 2.652, -15.405], [2.369, 6.786, -15.403], [-1.857, 6.2, -15.399], [-3.952, 7.281, -15.366], [-6.013, 5.781, -14.131], [0.296, 7.744, -14.071], [-1.881, 3.663, -14.074], [-3.877, 9.91, -14.056], [-3.602, 5.438, -13.364], [-2.787, 1.498, -13.276], [-5.309, 8.041, -13.205], [-0.579, 5.531, -13.189], [-7.005, 3.751, -13.158], [-2.349, 7.769, -13.142], [2.967, 7.889, -13.078], [-0.1, 1.766, -13.036], [-1.25, 10.054, -12.9], [1.732, 5.828, -12.878], [-6.11, 6.206, -11.584], [-2.154, 3.271, -11.531], [-4.628, 10.369, -10.295], [-4.354, 2.228, -10.339], [0.858, 6.23, -10.269], [-3.848, 6.268, -10.24], [-0.079, 2.07, -10.228], [0.1, 8.406, -8.816], [-4.277, 12.445, -8.655], [-4.218, 8.314, -8.643], [0.106, 4.213, -8.659], [-4.261, 4.25, -8.633], [-6.335, 4.16, -7.282], [2.11, 4.129, -7.201], [2.052, 8.409, -7.243], [-2.071, 4.198, -7.342], [-2.036, 8.353, -7.392], [-2.08, 10.404, -5.933], [-6.278, 6.222, -5.875], [2.081, 6.275, -5.898], [-2.08, 2.148, -5.902], [-2.079, 6.285, -5.946], [-4.176, 2.088, -4.326], [-4.176, 6.264, -4.326], [-4.176, 10.439, -4.326], [0.0, 2.088, -4.326], [0.0, 6.264, -4.326], [-4.176, 4.176, -2.748], [-4.176, 8.351, -2.748], [0.0, 0.0, -2.748], [0.0, 4.176, -2.748], [0.0, 8.351, -2.748], [-6.264, 4.176, -1.374], [2.088, 4.176, -1.374], [2.088, 8.351, -1.374], [-2.088, 4.176, -1.374], [-2.088, 8.351, -1.374], [-2.088, 10.439, 0.0], [-6.264, 6.264, 0.0], [2.088, 6.264, 0.0], [-2.088, 2.088, 0.0], [-2.088, 6.264, 0.0], [-4.176, 2.088, 1.579], [-4.176, 6.264, 1.579], [-4.176, 10.439, 1.579], [0.0, 2.088, 1.579], [0.0, 6.264, 1.579], [-4.176, 4.176, 3.158], [-4.176, 8.351, 3.158], [0.0, 0.0, 3.158], [0.0, 4.176, 3.158], [0.0, 8.351, 3.158], [-6.264, 4.176, 4.531], [2.088, 4.176, 4.531], [2.088, 8.351, 4.531], [-2.088, 4.176, 4.531], [-2.088, 8.351, 4.531], [-2.132, 10.434, 5.962], [-6.216, 6.253, 5.946], [2.165, 6.261, 5.92], [-2.091, 2.055, 5.906], [-2.151, 6.295, 5.858], [-0.009, 6.725, 7.262], [-4.198, 1.865, 7.494], [0.011, 1.877, 7.452], [-4.185, 10.519, 7.739], [-4.108, 6.438, 7.667], [-0.276, 4.306, 8.426], [-4.024, 8.484, 9.55], [-0.473, 0.084, 9.604], [-3.186, 4.663, 9.565], [0.028, 6.657, 10.104], [-6.061, 4.35, 9.945], [-1.474, 8.603, 10.087], [-1.963, 2.364, 10.133], [-4.45, 2.409, 10.028], [1.7, 4.218, 10.146], [-2.941, 10.616, 10.867], [-0.867, 4.461, 10.962], [-5.202, 6.458, 10.918], [1.152, 8.633, 10.987], [3.198, 7.415, 12.193], [-3.128, 8.091, 12.138], [1.12, 5.874, 12.266], [-3.014, 5.488, 12.186], [-7.212, 4.792, 12.215], [-5.105, 8.997, 12.182], [-0.984, 1.692, 12.346], [-5.104, 3.884, 12.276], [-0.974, 7.038, 12.397], [1.061, 3.19, 12.366], [-0.918, 9.65, 12.347], [-3.024, 2.862, 12.371], [-0.958, 4.396, 13.36], [-5.122, 6.454, 13.303], [-3.056, 10.641, 13.315], [1.165, 8.533, 13.365], [-2.516, 6.463, 14.618], [1.661, 4.349, 14.614], [-0.422, 10.651, 14.668], [3.737, 8.504, 14.584], [-1.476, 8.553, 14.642], [2.72, 6.46, 14.624], [-3.546, 4.415, 14.607], [0.614, 2.253, 14.705], [-4.082, 8.543, 14.599], [0.111, 6.453, 14.661], [-6.171, 4.366, 14.622], [-1.989, 2.283, 14.68], [-5.126, 6.463, 15.793], [-0.938, 4.374, 15.822], [-3.038, 10.627, 15.796], [1.141, 8.541, 15.83], [-3.058, 8.039, 17.019], [1.141, 5.94, 17.024], [-5.138, 3.858, 17.019], [-0.944, 1.756, 17.03], [-3.034, 5.422, 17.004], [1.146, 3.329, 17.036], [-0.951, 9.59, 17.027], [3.234, 7.501, 17.02], [-5.101, 9.062, 17.011], [-0.938, 6.98, 17.032], [-7.192, 4.882, 17.02], [-3.031, 2.805, 17.033], [-5.117, 6.46, 18.23], [-0.948, 4.376, 18.235], [-3.035, 10.635, 18.247], [1.144, 8.54, 18.247], [-2.518, 6.454, 19.396], [1.665, 4.374, 19.411], [-0.432, 10.618, 19.408], [3.755, 8.534, 19.415], [-1.468, 8.549, 19.404], [2.716, 6.48, 19.43], [-3.565, 4.349, 19.339], [0.633, 2.3, 19.442], [-4.065, 8.549, 19.42], [0.088, 6.466, 19.418], [-6.164, 4.366, 19.418], [-1.992, 2.278, 19.4]]}, "structure_relaxed_in_r2scan": {"lattice_angstrom": [[4.176, 8.351, 0.0], [-8.351, 4.176, 0.0], [0.837, 0.841, 37.242]], "species": ["V", "V", "V", "V", "Ge", "V", "V", "V", "Ge", "V", "V", "V", "Ge", "Ge", "V", "V", "V", "V", "V", "V", "As", "As", "As", "As", "As", "Ga", "Ga", "V", "Ga", "V", "Ga", "Ga", "Sb", "Sb", "Sb", "Sb", "Sb", "Ga", "Ga", "Ga", "Ga", "Ga", "As", "As", "As", "As", "As", "Ga", "Ga", "Ga", "Ga", "Ga", "Sb", "Sb", "Sb", "Sb", "Sb", "Ga", "Ga", "Ga", "Ga", "Ga", "As", "As", "As", "As", "As", "Ga", "Ga", "Ga", "Ga", "Ga", "Sb", "Sb", "Sb", "Sb", "Sb", "Ga", "Ga", "Ga", "Ga", "Ga", "As", "As", "As", "As", "As", "Ga", "Ga", "Ga", "Ga", "Ga", "Sb", "Sb", "Sb", "Sb", "Sb", "Ga", "Ga", "Ga", "Ga", "As", "As", "Ga", "As", "V", "As", "V", "V", "V", "V", "Ge", "V", "V", "Ge", "V", "V", "V", "V", "V", "Ge", "Ge", "V", "V", "V", "V", "V", "V", "V", "V", "V", "V", "V", "V", "V", "Ge", "Ge", "Ge", "Ge", "V", "V", "V", "V", "V", "V", "V", "V", "Ge", "Ge", "Ge", "Ge", "V", "V", "V", "V", "V", "V", "V", "V", "V", "V", "V", "V", "V", "V", "V", "V", "Ge", "Ge", "Ge", "Ge"], "cartesian_positions_angstrom": [[-1.788, 3.587, -16.567], [-5.993, 5.686, -16.569], [0.34, 7.736, -16.519], [-3.873, 9.847, -16.518], [-3.934, 4.55, -15.574], [-5.953, 8.314, -15.552], [-1.749, 1.008, -15.491], [0.335, 5.202, -15.547], [-1.774, 8.761, -15.535], [-3.887, 2.002, -15.472], [-7.999, 4.173, -15.453], [-5.989, 3.022, -15.438], [0.298, 2.599, -15.454], [2.438, 6.73, -15.391], [-1.777, 6.143, -15.439], [-3.903, 7.266, -15.403], [-6.002, 5.796, -14.109], [0.403, 7.622, -13.96], [-1.814, 3.562, -14.068], [-3.767, 9.898, -14.035], [-3.508, 5.468, -13.318], [-2.786, 1.436, -13.261], [-5.224, 8.062, -13.227], [-0.477, 5.379, -13.23], [-6.957, 3.758, -13.118], [-2.29, 7.693, -13.126], [3.058, 7.896, -13.019], [-0.072, 1.837, -13.053], [-1.222, 9.965, -12.964], [1.79, 5.836, -12.794], [-6.018, 6.2, -11.57], [-2.166, 3.162, -11.498], [-4.784, 10.387, -10.296], [-4.415, 2.253, -10.35], [0.725, 6.289, -10.229], [-3.787, 6.282, -10.18], [-0.005, 2.087, -10.222], [0.077, 8.47, -8.781], [-4.288, 12.453, -8.674], [-4.24, 8.344, -8.635], [0.077, 4.241, -8.646], [-4.283, 4.256, -8.607], [-6.36, 4.163, -7.272], [2.086, 4.142, -7.192], [2.048, 8.428, -7.242], [-2.086, 4.197, -7.323], [-2.056, 8.387, -7.371], [-2.082, 10.419, -5.919], [-6.28, 6.224, -5.874], [2.078, 6.29, -5.902], [-2.078, 2.155, -5.893], [-2.084, 6.298, -5.945], [-4.176, 2.088, -4.326], [-4.176, 6.264, -4.326], [-4.176, 10.439, -4.326], [0.0, 2.088, -4.326], [0.0, 6.264, -4.326], [-4.176, 4.176, -2.748], [-4.176, 8.351, -2.748], [0.0, 0.0, -2.748], [0.0, 4.176, -2.748], [0.0, 8.351, -2.748], [-6.264, 4.176, -1.374], [2.088, 4.176, -1.374], [2.088, 8.351, -1.374], [-2.088, 4.176, -1.374], [-2.088, 8.351, -1.374], [-2.088, 10.439, 0.0], [-6.264, 6.264, 0.0], [2.088, 6.264, 0.0], [-2.088, 2.088, 0.0], [-2.088, 6.264, 0.0], [-4.176, 2.088, 1.579], [-4.176, 6.264, 1.579], [-4.176, 10.439, 1.579], [0.0, 2.088, 1.579], [0.0, 6.264, 1.579], [-4.176, 4.176, 3.158], [-4.176, 8.351, 3.158], [0.0, 0.0, 3.158], [0.0, 4.176, 3.158], [0.0, 8.351, 3.158], [-6.264, 4.176, 4.531], [2.088, 4.176, 4.531], [2.088, 8.351, 4.531], [-2.088, 4.176, 4.531], [-2.088, 8.351, 4.531], [-2.084, 10.43, 5.968], [-6.206, 6.237, 5.972], [2.179, 6.252, 5.89], [-2.088, 2.055, 5.895], [-2.148, 6.291, 5.865], [0.007, 6.715, 7.204], [-4.163, 1.667, 7.486], [-0.004, 1.872, 7.459], [-4.164, 10.388, 7.715], [-4.095, 6.355, 7.74], [-0.336, 4.309, 8.428], [-3.997, 8.408, 9.591], [-0.918, -0.109, 9.287], [-3.16, 4.7, 9.69], [0.004, 6.704, 10.091], [-6.219, 4.33, 9.935], [-1.451, 8.631, 10.035], [-1.975, 2.454, 10.122], [-4.494, 2.458, 10.01], [1.759, 4.323, 10.139], [-2.929, 10.583, 10.838], [-0.833, 4.514, 10.968], [-5.286, 6.402, 10.896], [1.209, 8.695, 10.89], [3.22, 7.499, 12.198], [-3.12, 8.169, 12.167], [1.128, 5.949, 12.277], [-3.016, 5.547, 12.225], [-7.212, 4.874, 12.252], [-5.124, 9.059, 12.214], [-1.013, 1.795, 12.343], [-5.129, 3.928, 12.262], [-0.952, 7.077, 12.383], [1.061, 3.258, 12.356], [-0.9, 9.696, 12.33], [-3.041, 2.916, 12.362], [-0.956, 4.461, 13.372], [-5.13, 6.523, 13.326], [-3.036, 10.697, 13.333], [1.17, 8.602, 13.362], [-2.521, 6.525, 14.628], [1.648, 4.412, 14.607], [-0.438, 10.692, 14.655], [3.724, 8.568, 14.608], [-1.478, 8.618, 14.624], [2.724, 6.521, 14.617], [-3.561, 4.466, 14.622], [0.617, 2.316, 14.685], [-4.088, 8.596, 14.621], [0.109, 6.521, 14.668], [-6.176, 4.416, 14.637], [-1.996, 2.351, 14.695], [-5.141, 6.503, 15.818], [-0.947, 4.444, 15.838], [-3.062, 10.676, 15.818], [1.14, 8.603, 15.824], [-3.054, 8.095, 17.027], [1.132, 6.007, 17.017], [-5.137, 3.907, 17.026], [-0.96, 1.816, 17.039], [-3.042, 5.478, 17.018], [1.133, 3.389, 17.032], [-0.954, 9.644, 17.022], [3.225, 7.561, 17.035], [-5.116, 9.126, 17.008], [-0.943, 7.032, 17.032], [-7.204, 4.946, 17.02], [-3.04, 2.861, 17.042], [-5.128, 6.524, 18.217], [-0.962, 4.42, 18.226], [-3.033, 10.695, 18.24], [1.132, 8.6, 18.239], [-2.524, 6.505, 19.438], [1.656, 4.42, 19.417], [-0.443, 10.669, 19.424], [3.751, 8.589, 19.45], [-1.471, 8.607, 19.41], [2.71, 6.555, 19.442], [-3.568, 4.413, 19.379], [0.618, 2.354, 19.446], [-4.073, 8.603, 19.394], [0.085, 6.518, 19.394], [-6.17, 4.428, 19.411], [-1.998, 2.327, 19.412]]}}], "notes_on_the_results": {"notes": ["in cell 1 the two interfaces together are rich in the semiconductor's anions, as the search could choose among a face's endings and add atoms; a real contact with fewer to draw on could have another barrier", "the search could add or remove atoms at the chemical potentials given, as if from a reservoir, and the interface energy includes what that gained; had the two crystals been their only source, with pure elements left over or the alloy's proportions shifted, the same cells would give 1.50 J/m², or less if those elements reacted in turn", "along (001) this ordered alloy is a stack of pure planes, and the search tried only three of each face's four endings, so which parent compound's layer meets the contact, and a surplus of up to a plane, may come from that limit or from only a slight preference"]}, "run_times": ["structure search with the learned potential PET-MAD (171 atoms): 1,025 s on 16 vCPUs (AMD EPYC).", "r²SCAN relaxation in our DFT code (171 atoms): 497 s on 16 vCPUs (AMD EPYC).", "r²SCAN single point in our DFT code (171 atoms): 537 s on 60 vCPUs (AMD EPYC)."]}